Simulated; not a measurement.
{"series": "Guests making the same hops into vacancies of amorphous Ta₄N, in which only the guest changes", "guest": "B", "host": "amorphous Ta₄N", "what": "One B atom on a site of Ta, hopping into a vacancy of that site's element beside it. A real glass needn't diffuse by vacancies, which can close up, above all when it's warm.", "method": "Plane-wave PAW DFT in our DFT code, in neutral cells at the host's own lattice, with a Gaussian smearing of 0.1 eV and no vibrational terms. r²SCAN relaxed the atoms to about 0.025 eV/Å, and ran climbing-image elastic bands to 0.06, at the one k-point (¼, ¼, ¼) and without the program's default test that a top has only one unstable direction. Its energies are single points with a search for lower electronic states, on a shifted 2×2×2 mesh, with a smooth cutoff centred on 510 eV, and are extrapolated to no smearing. PBEsol and RPBE have the same structures, scaled to the host's volume in that functional, with no relaxation or search of their own, so a very low barrier can come out negative. They start from r²SCAN's state, or for a foreign guest from V to Ni afresh, with a moment on it.", "search": "The learned potential PET-MAD-S 1.6 tried 24 random vacancies, each with up to three of its nearest like atoms. 21 stayed open at both ends of a hop with a barrier, and each took its easiest such hop. r²SCAN ran 12 of them for the host's own atom, and these are among those that it confirmed. So they aren't a fair sample of all its sites, and probably favour that atom over a guest. A guest starts from that atom's band. The potential also relaxed three bowed paths for it, and r²SCAN ran the lowest that went another way, if that was about as low. Other neighbours' hops, and the vacancy's way back round the guest, weren't tried.", "definitions": "The substitution energy is that of exchanging a host atom for the guest, with both elements as reservoirs. It and the binding count from any lower state to which the host relaxed once its atom was put back (host_settled_by_eV). A vacancy's formation energy is against its own element too. The binding is positive where the guest makes the vacancy cheaper to form. The barrier is the path's top over its start. The activation over the host's own atom is the guest's barrier, less that atom's on the same hop and less the binding. An element's reference is its crystal, relaxed in each functional: α-rhombohedral B; body-centred cubic Ta. A rate is (kT/h) exp(−barrier/kT), with that prefactor assumed, for a guest that is already at the start. It ignores the hop back, and so is no rate of diffusion. Neighbours lie within 0.45 Å of the sum of the two covalent radii. Charges and volumes are Bader's, and are null where the program warned of unstable basins at or beside the guest, and for Be, whose charges proved erratic. Moments are Hirshfeld's, and in a host that is otherwise no magnet a small one on the cell alone may be an artefact. atoms_near lists those within 3.6 Å of the guest, by their x, y and z from it in Å. band is at the one k-point, and gives each image's distance of the guest from its start in Å, and its energy in eV. Of the other bands, an unfinished one was usually stopped as too high, so its top is no saddle, and one to no well ends under 0.05 eV below its top. band's_warnings are the program's own codes. estimated_change_at_a_relaxed_volume_eV comes from the pressures and the bulk modulus, and isn't included in any value.", "lab_check": "This sort of host hasn't been checked. In metallic glasses, changes between guests in the main method's mean activation over the host's own atom missed those in measured activation energies of diffusion by 105% of their size.", "known_errors": "Sites differ, and one guest's barriers in one host scatter by a median 60% of their mean. A missed path leaves a barrier too high. Twice as many bowed paths from another seed moved 48 barriers by a mean of 0.000 eV (0.0% of their mean size). Going from the one k-point to the mesh moved 1309 barriers of voids and vacancies by a mean of 0.05 eV (5% of their mean size), and a 3×3×3 mesh then moved 16 voids' barriers by a mean of 0.02 eV (1% of their mean size). VASP's r²SCAN, on the same structures, differed from 23 barriers by a mean of 0.005 eV (0.5% of their mean size). The test of a top's order left 13 voids' barriers unchanged, 12 of them in metallic glasses. Three more, in trial cells of nitrides, gave no comparison, as the repeat found a lower start. No larger cell was tried.", "the_host": {"cells": "3 periodic cells with no surface, chosen from four or five for a low energy and no strong Bragg peak, though so small a cell can be partly ordered or demixed. Learned potentials quenched them from the melt (NEP89, under 1 GPa, at about 200 K/ps; PET-MAD-S 1.6 at about 300 K/ps), with springs to keep hot anions from pairing. The learned PET-MAD-S 1.6 annealed each briefly and kept whichever of 650 or more local disturbances, swaps of unlike atoms among them, lowered it, and r²SCAN relaxed it to about zero stress. Such a glass can still settle further, and a deposited film can be more porous, less pure or crystalline.", "atoms_in_a_cell": {"N": 20, "Ta": 80}, "in_r²SCAN_without_spin": {"density_g_cm3": 15.5, "one_cell's_rough_bulk_modulus_GPa": 220, "states_at_the_Fermi_level_per_eV_and_atom": 0.56, "mean_Bader_charges_e": {"N": -1.79, "Ta": 0.45}}}, "over_the_hops": {"on_Ta_sites": {"substitution_energy_eV": {"count": 4, "mean": {"r²SCAN": 0.88, "PBEsol": 0.92, "RPBE": 0.79}, "r²SCAN's_range": [0.34, 1.36], "r²SCAN's_standard_error": 0.21, "methods'_agreement_beyond_0.05_eV": {"on_each_member's_sign": {"agree": 4, "disagree": 0}, "on_each_pair's_order": {"agree": 6, "disagree": 0}}}, "binding_to_the_vacancy_eV": {"count": 3, "mean": {"r²SCAN": -0.58, "PBEsol": -0.63, "RPBE": -0.53}, "r²SCAN's_range": [-1.23, 0.38], "r²SCAN's_standard_error": 0.49, "methods'_agreement_beyond_0.05_eV": {"on_each_member's_sign": {"agree": 3, "disagree": 0}, "on_each_pair's_order": {"agree": 3, "disagree": 0}}}, "barrier_eV": {"count": 4, "mean": {"r²SCAN": 1.11, "PBEsol": 1.05, "RPBE": 1.06}, "r²SCAN's_range": [0.68, 1.53], "r²SCAN's_standard_error": 0.18, "methods'_agreement_beyond_0.05_eV": {"on_each_member's_sign": {"agree": 4, "disagree": 0}, "on_each_pair's_order": {"agree": 5, "disagree": 0, "too_close_to_tell": 1}}}, "activation_over_the_host's_own_atom_eV": {"count": 3, "mean": {"r²SCAN": 0.85, "PBEsol": 0.89, "RPBE": 0.79}, "r²SCAN's_range": [0.16, 1.54], "r²SCAN's_standard_error": 0.4, "methods'_agreement_beyond_0.05_eV": {"on_each_member's_sign": {"agree": 3, "disagree": 0}, "on_each_pair's_order": {"agree": 3, "disagree": 0}}}}}, "hops": [{"hop": 1, "cell": 1, "between_sites_of": "Ta", "left_the_site": "With no vacancy beside it, the guest slid 1.2 Å off the site.", "doubts": ["At the start, the guest lies over 1 Å from its place in the hop of the host's own atom.", "Some of these results are doubtful; see the notes after them."], "barrier_eV": {"r²SCAN": 1.53, "PBEsol": 1.47, "RPBE": 1.46}, "end_over_start_eV": {"r²SCAN": 1.21, "PBEsol": 1.11, "RPBE": 1.15}, "substitution_energy_eV": {"r²SCAN": 1.36, "PBEsol": 1.42, "RPBE": 1.23}, "binding_to_the_vacancy_eV": {"r²SCAN": -0.88, "PBEsol": -0.86, "RPBE": -0.77}, "activation_over_the_host's_own_atom_eV": {"r²SCAN": 0.86, "PBEsol": 0.87, "RPBE": 0.73}, "barrier_of_the_host's_own_atom_eV": {"r²SCAN": 1.56, "PBEsol": 1.47, "RPBE": 1.51}, "vacancy's_formation_energy_with_no_guest_eV": {"r²SCAN": 3.41, "PBEsol": 3.53, "RPBE": 2.99}, "log10_of_the_hop's_rate_per_s": {"100 °C": {"r²SCAN": -7.8, "PBEsol": -7.0, "RPBE": -6.9, "spread": 0.9}, "400 °C": {"r²SCAN": 1.7, "PBEsol": 2.1, "RPBE": 2.2, "spread": 0.5}}, "in_r²SCAN": {"with_no_vacancy": {"distance_from_the_site_Å": 1.2, "neighbours": {"Ta": {"count": 6, "shortest_Å": 2.36, "mean_Å": 2.43}}, "charge_e": -1.33, "volume_Å³": 14.4, "moment_μB": 0.0}, "at_the_start": {"neighbours": {"Ta": {"count": 6, "shortest_Å": 2.34, "mean_Å": 2.43}}, "charge_e": -1.34, "volume_Å³": 15.0, "moment_μB": 0.0, "atoms_near": "Ta 0.47 2.28 -0.29; Ta -1.13 1.21 1.69; Ta 1.99 0.03 1.30; Ta -0.79 -1.72 1.51; Ta 1.08 -2.11 -0.58; Ta 1.89 0.50 -1.74; N 2.89 -0.88 -0.45; N -2.73 0.91 -1.59; Ta -2.25 2.65 -0.58"}, "at_the_top": {"neighbours": {"N": {"count": 1, "shortest_Å": 1.42, "mean_Å": 1.42}, "Ta": {"count": 4, "shortest_Å": 2.26, "mean_Å": 2.55}}, "charge_e": 0.31, "volume_Å³": 10.9, "moment_μB": 0.0, "atoms_near": "N -1.16 -0.79 0.21; Ta 1.75 0.53 1.33; Ta -1.08 1.27 1.57; Ta 0.87 2.49 -0.76; N 0.82 2.44 1.34; Ta -2.83 0.31 -0.61; N 0.25 -2.69 -1.54; Ta -1.73 -2.39 -1.14; Ta -2.28 -1.45 1.88; N 2.52 -0.84 -1.99; Ta 0.25 -0.40 3.47"}, "moving_most_across_the_top": "the guest", "at_the_end": {"neighbours": {"Ta": {"count": 6, "shortest_Å": 2.21, "mean_Å": 2.5}}, "charge_e": -1.18, "volume_Å³": 14.9, "moment_μB": 0.0}, "jump_Å": 4.55, "neighbours_left_behind": 6, "other_atoms_that_moved_over_1_Å": [], "band": [[0.0, 0.0], [0.6, 0.58], [1.3, 1.37], [1.7, 0.86], [1.7, 1.04], [2.1, 1.27], [2.8, 1.53], [3.5, 1.31], [4.0, 0.9], [4.3, 1.22], [4.5, 1.12]], "band's_warnings": ["neb_end_point"], "other_bands'_tops_eV": ["1.53"], "moved_with_spin": false, "rise_in_the_cell's_pressure_from_start_to_top_GPa": -0.12, "estimated_change_at_a_relaxed_volume_eV": {"barrier": 0.0}}, "notes_on_the_results": {"doubts": ["At the end, the guest lies over 1 Å from its place in the hop of the host's own atom."]}}, {"hop": 2, "cell": 1, "between_sites_of": "Ta", "left_the_site": "With no vacancy beside it, the guest slid 1.1 Å off the site.", "doubts": ["At the start, the guest lies over 1 Å from its place in the hop of the host's own atom.", "Some of these results are doubtful; see the notes after them."], "barrier_eV": {"r²SCAN": 0.68, "PBEsol": 0.67, "RPBE": 0.71}, "end_over_start_eV": {"r²SCAN": -1.49, "PBEsol": -1.46, "RPBE": -1.35}, "substitution_energy_eV": {"r²SCAN": 0.78, "PBEsol": 0.85, "RPBE": 0.72}, "binding_to_the_vacancy_eV": {"r²SCAN": -1.23, "PBEsol": -1.31, "RPBE": -1.11}, "activation_over_the_host's_own_atom_eV": {"r²SCAN": 1.54, "PBEsol": 1.61, "RPBE": 1.49}, "barrier_of_the_host's_own_atom_eV": {"r²SCAN": 0.37, "PBEsol": 0.37, "RPBE": 0.33}, "vacancy's_formation_energy_with_no_guest_eV": {"r²SCAN": 1.6, "PBEsol": 1.64, "RPBE": 1.47}, "log10_of_the_hop's_rate_per_s": {"100 °C": {"r²SCAN": 3.8, "PBEsol": 3.8, "RPBE": 3.3, "spread": 0.5}, "400 °C": {"r²SCAN": 8.1, "PBEsol": 8.1, "RPBE": 7.8, "spread": 0.3}}, "in_r²SCAN": {"with_no_vacancy": {"distance_from_the_site_Å": 1.1, "neighbours": {"Ta": {"count": 6, "shortest_Å": 2.17, "mean_Å": 2.31}}, "charge_e": -1.63, "volume_Å³": 12.3, "moment_μB": 0.0}, "at_the_start": {"neighbours": {"Ta": {"count": 5, "shortest_Å": 2.2, "mean_Å": 2.35}}, "charge_e": -1.31, "volume_Å³": 14.8, "moment_μB": 0.0, "atoms_near": "Ta 0.66 -0.41 -2.06; Ta 1.64 -1.13 1.03; Ta -0.87 -2.09 -0.48; Ta 1.47 1.92 -0.10; Ta -2.28 0.04 -1.22; N -0.40 2.75 0.26; N -2.80 0.74 0.79; Ta -0.78 2.47 -1.89; Ta -2.86 -1.22 1.30"}, "at_the_top": {"neighbours": {"Ta": {"count": 7, "shortest_Å": 2.24, "mean_Å": 2.59}}, "charge_e": -1.19, "volume_Å³": 14.9, "moment_μB": 0.0, "atoms_near": "Ta 2.06 -0.69 0.53; Ta -0.64 -1.80 -1.19; Ta 0.89 0.07 -2.28; Ta -2.07 0.43 -1.69; Ta -0.39 -1.44 2.28; N -2.56 1.10 0.31; Ta -2.53 -0.93 0.77; Ta 1.67 2.39 -0.54; N -0.21 3.15 -0.19; Ta 2.16 1.58 2.37"}, "moving_most_across_the_top": "the guest", "at_the_end": {"neighbours": {"Ta": {"count": 7, "shortest_Å": 2.35, "mean_Å": 2.51}}, "charge_e": -1.5, "volume_Å³": 15.1, "moment_μB": 0.0}, "jump_Å": 4.24, "neighbours_left_behind": 5, "other_atoms_that_moved_over_1_Å": [], "band": [[0.0, 0.0], [0.7, 0.58], [1.9, 0.21], [2.3, -0.43], [2.5, -0.24], [3.4, 0.11], [4.2, -1.44]], "other_bands'_tops_eV": ["0.58"], "moved_with_spin": false, "rise_in_the_cell's_pressure_from_start_to_top_GPa": -0.46, "estimated_change_at_a_relaxed_volume_eV": {"barrier": -0.03}}, "notes_on_the_results": {"doubts": ["At the end, the guest lies over 1 Å from its place in the hop of the host's own atom."]}}, {"hop": 3, "cell": 2, "between_sites_of": "Ta", "left_the_site": "With no vacancy beside it, the guest slid 1.2 Å off the site.", "no_binding": "The guest's places with and without the vacancy are 1.0 Å apart, so the difference between two sites might count as binding.", "doubts": ["Some of these results are doubtful; see the notes after them."], "barrier_eV": {"r²SCAN": 1.06, "PBEsol": 1.02, "RPBE": 0.99}, "end_over_start_eV": {"r²SCAN": 0.7, "PBEsol": 0.44, "RPBE": 0.67}, "substitution_energy_eV": {"r²SCAN": 1.03, "PBEsol": 1.14, "RPBE": 0.96}, "barrier_of_the_host's_own_atom_eV": {"r²SCAN": 0.56, "PBEsol": 0.56, "RPBE": 0.53}, "vacancy's_formation_energy_with_no_guest_eV": {"PBEsol": 4.45, "RPBE": 4.03}, "log10_of_the_hop's_rate_per_s": {"100 °C": {"r²SCAN": -1.5, "PBEsol": -0.9, "RPBE": -0.5, "spread": 1.0}, "400 °C": {"r²SCAN": 5.2, "PBEsol": 5.5, "RPBE": 5.7, "spread": 0.5}}, "in_r²SCAN": {"with_no_vacancy": {"distance_from_the_site_Å": 1.2, "neighbours": {"Ta": {"count": 6, "shortest_Å": 2.36, "mean_Å": 2.47}}, "charge_e": -1.4, "volume_Å³": 15.0, "moment_μB": 0.0}, "at_the_start": {"neighbours": {"Ta": {"count": 6, "shortest_Å": 2.25, "mean_Å": 2.36}}, "charge_e": -1.65, "volume_Å³": 14.3, "moment_μB": 0.0, "atoms_near": "Ta -1.35 0.62 -1.69; Ta 1.29 -0.40 1.81; Ta -1.78 -0.91 1.24; Ta 0.30 -2.32 -0.56; Ta -0.53 1.65 1.68; Ta 0.83 1.97 -1.27; N 0.41 3.05 0.61; N 3.15 1.22 -0.03; Ta 2.93 0.23 -1.83"}, "at_the_top": {"neighbours": {"Ta": {"count": 6, "shortest_Å": 2.26, "mean_Å": 2.48}}, "charge_e": -1.34, "volume_Å³": 14.7, "moment_μB": 0.0, "atoms_near": "Ta -1.96 0.78 -0.80; Ta -0.66 -2.17 0.28; Ta 0.12 2.35 -0.62; Ta 2.20 0.65 -1.03; Ta 0.48 -0.17 2.47; Ta 2.07 -1.91 -0.46; N 2.55 1.69 0.73; N 0.50 -2.77 -1.56; N 1.34 -0.18 -3.01; Ta -2.59 -0.55 2.16; Ta -1.25 1.98 2.50; N -0.12 3.22 1.37; Ta -0.39 0.97 -3.35"}, "moving_most_across_the_top": "the guest", "at_the_end": {"neighbours": {"N": {"count": 2, "shortest_Å": 1.56, "mean_Å": 1.57}, "Ta": {"count": 6, "shortest_Å": 2.52, "mean_Å": 2.69}}, "charge_e": 0.69, "volume_Å³": 7.4, "moment_μB": 0.0}, "jump_Å": 3.16, "neighbours_left_behind": 4, "other_atoms_that_moved_over_1_Å": [], "band": [[0.0, 0.0], [0.6, 0.47], [1.2, 0.98], [1.6, 0.58], [1.7, 0.53], [2.2, 0.64], [2.7, 0.45], [3.2, 0.7]], "band's_warnings": ["neb_end_point"], "other_bands'_tops_eV": ["0.98"], "moved_with_spin": false, "rise_in_the_cell's_pressure_from_start_to_top_GPa": -0.16, "estimated_change_at_a_relaxed_volume_eV": {"barrier": -0.02}}, "notes_on_the_results": {"doubts": ["At the start, a host atom lies over 1 Å from its place in the hop of the host's own atom.", "At the end, a host atom lies over 1 Å from its place in the hop of the host's own atom."]}}, {"hop": 4, "cell": 3, "between_sites_of": "Ta", "doubts": ["Some of these results are doubtful; see the notes after them."], "barrier_eV": {"r²SCAN": 1.17, "PBEsol": 1.03, "RPBE": 1.07}, "end_over_start_eV": {"r²SCAN": 0.39, "PBEsol": 0.33, "RPBE": 0.34}, "substitution_energy_eV": {"r²SCAN": 0.34, "PBEsol": 0.26, "RPBE": 0.27}, "binding_to_the_vacancy_eV": {"r²SCAN": 0.38, "PBEsol": 0.29, "RPBE": 0.27}, "activation_over_the_host's_own_atom_eV": {"r²SCAN": 0.16, "PBEsol": 0.18, "RPBE": 0.16}, "barrier_of_the_host's_own_atom_eV": {"r²SCAN": 0.63, "PBEsol": 0.56, "RPBE": 0.64}, "vacancy's_formation_energy_with_no_guest_eV": {"r²SCAN": 2.87, "PBEsol": 2.98, "RPBE": 2.57}, "log10_of_the_hop's_rate_per_s": {"100 °C": {"r²SCAN": -2.9, "PBEsol": -1.0, "RPBE": -1.6, "spread": 1.9}, "400 °C": {"r²SCAN": 4.4, "PBEsol": 5.4, "RPBE": 5.1, "spread": 1.0}}, "in_r²SCAN": {"with_no_vacancy": {"distance_from_the_site_Å": 0.9, "neighbours": {"N": {"count": 1, "shortest_Å": 1.47, "mean_Å": 1.47}, "Ta": {"count": 7, "shortest_Å": 2.42, "mean_Å": 2.58}}, "charge_e": -0.16, "volume_Å³": 9.9, "moment_μB": 0.0}, "at_the_start": {"neighbours": {"N": {"count": 1, "shortest_Å": 1.55, "mean_Å": 1.55}, "Ta": {"count": 7, "shortest_Å": 2.39, "mean_Å": 2.55}}, "charge_e": -0.42, "volume_Å³": 11.0, "moment_μB": 0.0, "atoms_near": "N -0.52 -1.15 0.90; Ta -2.38 -0.13 0.22; Ta -0.26 0.37 2.38; Ta -1.01 0.70 -2.15; Ta -0.74 -2.15 -0.99; Ta 1.62 1.97 0.61; Ta 1.74 -0.81 -1.78; N 2.22 1.03 -1.12; Ta -1.14 2.58 0.16; N -2.18 1.23 1.85; Ta 1.17 -2.82 1.46"}, "at_the_top": {"neighbours": {"Ta": {"count": 6, "shortest_Å": 2.4, "mean_Å": 2.56}}, "charge_e": -0.88, "volume_Å³": 14.7, "moment_μB": 0.0, "atoms_near": "N -1.42 0.98 -1.23; Ta 0.67 1.52 -1.73; Ta 1.04 1.97 1.03; Ta 0.38 -2.33 -0.77; Ta 2.48 -0.35 -0.09; Ta -1.76 2.07 0.46; Ta -1.70 -0.83 -2.02; N -0.20 -2.61 1.43; N 2.45 1.81 -0.53; Ta 1.99 -2.44 1.63; Ta 1.38 0.03 3.29"}, "moving_most_across_the_top": "the guest", "at_the_end": {"neighbours": {"N": {"count": 1, "shortest_Å": 1.49, "mean_Å": 1.49}, "Ta": {"count": 4, "shortest_Å": 2.31, "mean_Å": 2.45}}, "charge_e": -0.09, "volume_Å³": 11.3, "moment_μB": 0.0}, "jump_Å": 4.26, "neighbours_left_behind": 8, "other_atoms_that_moved_over_1_Å": [], "band": [[0.0, 0.0], [0.3, 0.48], [0.8, 0.21], [0.8, 0.9], [1.7, 1.05], [2.3, 1.06], [3.0, 0.8], [3.4, 1.17], [4.0, 0.75], [4.4, 0.53], [4.3, 0.41]], "other_bands'_tops_eV": ["2.35"], "moved_with_spin": false, "rise_in_the_cell's_pressure_from_start_to_top_GPa": -0.33, "estimated_change_at_a_relaxed_volume_eV": {"barrier": -0.04}}, "notes_on_the_results": {"doubts": ["At the end, the guest lies over 1 Å from its place in the hop of the host's own atom."]}}], "run_times": ["r²SCAN relaxations and elastic bands in our DFT code, for a hop into a vacancy, 7 runs (99 atoms): 32 to 151 s each on one H100.", "searches for lower electronic states, and single points in r²SCAN, PBEsol and RPBE, in our DFT code, 6 runs (99 to 100 atoms): 51 to 147 s each on one H200.", "a search for paths on the learned potential PET-MAD-S 1.6, 4 runs (99 atoms): 452 to 518 s each on 4 vCPUs (Intel Xeon).", "searches for lower electronic states, and single points in r²SCAN, PBEsol and RPBE, in our DFT code, 9 runs (99 to 100 atoms): 52 to 161 s each on one H100.", "r²SCAN relaxations in our DFT code, of a guest on the host's site, 4 runs (100 atoms): 675 to 1,002 s each on 8 vCPUs (Intel Xeon).", "r²SCAN relaxations and elastic bands in our DFT code, for a hop into a vacancy (99 atoms): 36 s on one H200.", "r²SCAN relaxation of an element's crystal in our DFT code, 2 runs (1 to 12 atoms): 8 to 11 s each on 8 vCPUs (AMD EPYC).", "PBEsol relaxation of an element's crystal in our DFT code, 2 runs (1 to 12 atoms): 7 to 8 s each on 8 vCPUs (AMD EPYC).", "RPBE relaxation of an element's crystal in our DFT code, 2 runs (1 to 12 atoms): 7 to 9 s each on 8 vCPUs (AMD EPYC)."]}